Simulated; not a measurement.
{"material": "La₀.₅Bi₀.₅ScO₃/KNbO₃ on DyScO₃(001)", "family": "junctions of perovskite oxides", "design": {"substrate": "DyScO3", "face": "001", "first": "La0.5Bi0.5ScO3", "second": "KNbO3"}, "junction": "La₀.₅Bi₀.₅ScO₃/KNbO₃ on DyScO₃(001)", "structure": "perovskite", "substrate": "DyScO₃", "face": "(001)", "method": {"program": "dft", "version": "0.2.0 for most permittivities and relaxations of superlattices", "settings": "PAW at 520 eV. Each layer is relaxed in r²SCAN as a strained bulk crystal. Its band edges are those of a dielectric-dependent hybrid, which is PBE0 with its share of exact exchange set once to the inverse of the layer's electronic permittivity in r²SCAN. r²SCAN adds the shifts from a finer k-mesh and from spin–orbit coupling. The potentials at the atoms of an r²SCAN superlattice line up the two layers, whose middles are held while the interfaces relax, and the barriers are the mean of its two interfaces'."}, "check_against_measurements": {"summary": "The barrier for holes was compared with five measured junctions (Schafranek et al., 2011; Treske et al., 2015; Baniecki et al., 2017; Kim et al., 2019; Hoffmann et al., 2026), which are too few for a verdict. Two of the five are photoemission values that their authors think 0.3 and 0.4 eV too small, and two more junctions were left out since laboratories disagree. Its mean error was 0.58 eV in a value, more than the measured values' mean size of 0.34 eV, and 0.43 eV in a change between two junctions, which beats predicting no change (0.73 eV) only through one of the five. Two barriers calculated as 1.1 eV were measured as 0.16 and 0.30 eV, and one calculated as −0.54 eV as 0.15 eV. HSE06, which hadn't been chosen beforehand, did better on the same five, with 0.37 eV in a value and 0.16 eV in a change. The barrier for electrons did worse than predicting no change, with a mean error of 1.2 eV on six junctions, whose values were derived from valence offsets and gaps, or from tunnelling fits that their authors call underestimates (Kim et al., 2017 and 2019; Cho et al., 2021). Alloys and the gaps are unchecked.", "properties": {"barrier for holes": {"bar": "missed, with too few cases, an error in a change of 0.43 eV, against a bar of 0.35 and 0.73 for predicting no change, and an error in a value of 0.58 eV, against a bar of 0.17", "least_change_taken_as_resolved": "0.75 eV"}}, "failed": {"barrier for electrons": "an error in a change of 0.83 eV, against a bar of 0.13 and 0.27 for predicting no change"}}, "warnings": "An alloy is one small ordered cell, the interfaces are undoped, and the atoms don't vibrate. Whether a layer could be grown, or would relax its strain, separate or take another structure, is untested. Each bulk layer keeps a centre of inversion, so a ferroelectric is calculated unpolarised. The superlattice's free planes can polarise. In five junctions with a titanate, barring their moves in the plane changed the r²SCAN line-up by up to 0.05 eV. Relaxed in the DFT code's r²SCAN, eleven alloys' lattice constants lay from 0.1% below to 0.8% above the interpolated ones, so an alloy's strains can be out by that much. Two B cations in equal amounts are in rock-salt order, whose gap may be far from a random alloy's. The layers share an AO plane at one interface and a BO₂ plane at the other, and the barriers are the mean of the two. Those planes leave no charge even where the cations' valences differ, so any electron gas is left out.", "definitions": "The barrier for electrons is the second layer's conduction edge less the first's, and that for holes is the first's valence edge less the second's. Of the four methods, the last is the result, and the only one that the check against measurements speaks of. The substrate only sets the lattice in the plane. Strain is positive under tension, against a lattice that in an alloy is interpolated linearly between calculated ones.", "barriers_from_the_first_layer_into_the_second_eV": {"r²SCAN": {"electrons": -2.317, "holes": 0.817}, "HSE06": {"electrons": -2.388, "holes": 1.067}, "dielectric-dependent hybrid": {"electrons": -2.382, "holes": 0.94}, "that hybrid with spin–orbit coupling": {"electrons": -1.75, "holes": 0.937}}, "calculated_alignment": "staggered (type II)", "layers": [{"material": "La₀.₅Bi₀.₅ScO₃", "is_an_ordered_model_of_an_alloy": true, "strains_along_the_cell_vectors_in_the_plane_percent": [-2.59, -2.59], "principal_strains_in_the_plane_percent": [-2.59, -2.59], "strain_along_the_growth_percent": 2.6, "mean_bonds_A": {"Sc–O": 2.093}, "mean_B_O_B_angles_degrees": {"in the plane": 144.9, "across the plane": 149.7}, "electronic_permittivity_r2scan": 5.34, "share_of_exact_exchange": 0.187, "orbitals_of_the_edges_r2scan": {"valence": {"O 2p": 0.783, "La 5d": 0.007, "La 4f": 0.011, "Bi 6s": 0.179, "Bi 6p": 0.014}, "conduction": {"O 2s": 0.063, "O 2p": 0.142, "Sc 3d": 0.198, "La 5d": 0.021, "La 4f": 0.027, "Bi 6p": 0.533}}, "gap_eV": {"r²SCAN": 3.486, "HSE06": 4.196, "dielectric-dependent hybrid": 4.443, "that hybrid with spin–orbit coupling": 3.77}, "structure_before_relaxing_A": {"symbols": ["O", "O", "O", "O", "O", "O", "O", "O", "O", "O", "O", "O", "Sc", "Sc", "Sc", "Sc", "La", "Bi", "La", "Bi"], "cell": [[5.567, 0.0, 0.0], [0.0, 5.567, 0.0], [0.0, 0.0, 8.21024]], "positions": [[1.252575, 1.530925, -0.205262], [4.036075, 1.252575, 0.205262], [1.530925, 4.314425, -0.205262], [4.314425, 4.036075, 0.205262], [0.278342, 0.0, 2.05256], [2.505158, 2.7835, 2.05256], [1.252575, 1.530925, 4.310382], [4.036075, 1.252575, 3.899858], [1.530925, 4.314425, 4.310382], [4.314425, 4.036075, 3.899858], [-0.278342, 0.0, 6.15768], [3.061842, 2.7835, 6.15768], [0.0, 0.0, 0.0], [2.7835, 2.7835, 0.0], [0.0, 0.0, 4.10512], [2.7835, 2.7835, 4.10512], [2.7835, 0.0, 2.05256], [0.0, 2.7835, 2.05256], [2.7835, 0.0, 6.15768], [0.0, 2.7835, 6.15768]]}, "structure_after_relaxing_A": {"symbols": ["O", "O", "O", "O", "O", "O", "O", "O", "O", "O", "O", "O", "Sc", "Sc", "Sc", "Sc", "La", "Bi", "La", "Bi"], "cell": [[5.567, 0.0, 0.0], [0.0, 5.567, 0.0], [0.0, 0.0, 8.292104]], "positions": [[1.093883, 1.691827, 7.776756], [3.834966, 1.063681, 0.337476], [1.732034, 4.503319, 7.954627], [4.473117, 3.875173, 0.515348], [0.495151, 0.167753, 2.073026], [2.191912, 2.887911, 2.073026], [1.093883, 1.691827, 4.6614], [3.834966, 1.063681, 3.808575], [1.732034, 4.503319, 4.483528], [4.473117, 3.875173, 3.630704], [5.071849, -0.167753, 6.219078], [3.375088, 2.679089, 6.219078], [0.0, -0.0, -0.0], [2.7835, 2.7835, -0.0], [0.0, -0.0, 4.146052], [2.7835, 2.7835, 4.146052], [2.839102, -0.210016, 2.073026], [-0.056041, 2.600933, 2.073026], [2.727898, 0.210016, 6.219078], [0.056041, 2.966067, 6.219078]]}}, {"material": "KNbO₃", "is_an_ordered_model_of_an_alloy": false, "strains_along_the_cell_vectors_in_the_plane_percent": [-1.5, -1.5], "principal_strains_in_the_plane_percent": [-1.5, -1.5], "strain_along_the_growth_percent": 0.59, "mean_bonds_A": {"Nb–O": 1.982}, "mean_B_O_B_angles_degrees": {"in the plane": 179.9, "across the plane": 179.9}, "electronic_permittivity_r2scan": 5.66, "share_of_exact_exchange": 0.177, "orbitals_of_the_edges_r2scan": {"valence": {"O 2p": 1.0}, "conduction": {"Nb 4d": 1.0}}, "gap_eV": {"r²SCAN": 1.985, "HSE06": 2.874, "dielectric-dependent hybrid": 3.001, "that hybrid with spin–orbit coupling": 2.956}, "structure_before_relaxing_A": {"symbols": ["O", "O", "O", "O", "O", "O", "O", "O", "O", "O", "O", "O", "Nb", "Nb", "Nb", "Nb", "K", "K", "K", "K"], "cell": [[5.567, 0.0, 0.0], [0.0, 5.567, 0.0], [0.0, 0.0, 8.064994]], "positions": [[1.252575, 1.530925, -0.201653], [4.036075, 1.252575, 0.201653], [1.530925, 4.314425, -0.201653], [4.314425, 4.036075, 0.201653], [0.27831, 0.0, 2.016248], [2.50519, 2.7835, 2.016248], [1.252575, 1.530925, 4.23415], [4.036075, 1.252575, 3.830843], [1.530925, 4.314425, 4.23415], [4.314425, 4.036075, 3.830843], [-0.27831, 0.0, 6.048745], [3.06181, 2.7835, 6.048745], [0.0, 0.0, 0.0], [2.7835, 2.7835, 0.0], [0.0, 0.0, 4.032497], [2.7835, 2.7835, 4.032497], [2.7835, 0.0, 2.016248], [0.0, 2.7835, 2.016248], [2.7835, 0.0, 6.048745], [0.0, 2.7835, 6.048745]]}, "structure_after_relaxing_A": {"symbols": ["O", "O", "O", "O", "O", "O", "O", "O", "O", "O", "O", "O", "Nb", "Nb", "Nb", "Nb", "K", "K", "K", "K"], "cell": [[5.567, 0.0, 0.0], [0.0, 5.567, 0.0], [0.0, 0.0, 8.039126]], "positions": [[1.390436, 1.39305, 8.038297], [4.173936, 1.39045, 0.000829], [1.393064, 4.17655, 8.038297], [4.176564, 4.17395, 0.000829], [0.000882, 0.000105, 2.009781], [2.782618, 2.783605, 2.009781], [1.390436, 1.39305, 4.020391], [4.173936, 1.39045, 4.018734], [1.393064, 4.17655, 4.020391], [4.176564, 4.17395, 4.018734], [5.566118, -0.000105, 6.029344], [2.784382, 2.783395, 6.029344], [0.0, -0.0, -0.0], [2.7835, 2.7835, -0.0], [0.0, -0.0, 4.019563], [2.7835, 2.7835, 4.019563], [2.783458, -8e-05, 2.009781], [4.2e-05, 2.78342, 2.009781], [2.783542, 8e-05, 6.029344], [-4.2e-05, 2.78358, 6.029344]]}}], "superlattice": {"thicknesses_A": {"KNbO₃": 22.1, "La₀.₅Bi₀.₅ScO₃": 26.9}, "atoms_held": [1, 3, 6, 8, 11, 14, 17, 20, 23, 26, 29, 31, 34, 36, 39, 42, 45, 48, 51, 53, 56, 59, 63, 66, 70, 73, 76, 79, 82, 85, 89, 92, 95, 98, 102, 105, 108, 111, 115, 118], "structure_before_relaxing_A": {"symbols": ["O", "O", "O", "O", "O", "O", "O", "O", "O", "O", "O", "O", "O", "O", "O", "O", "O", "O", "O", "O", "O", "O", "O", "O", "O", "O", "O", "O", "O", "O", "O", "O", "O", "Nb", "Nb", "Nb", "Nb", "Nb", "Nb", "Nb", "Nb", "Nb", "Nb", "Nb", "K", "K", "K", "K", "K", "K", "K", "K", "K", "K", "K", "O", "O", "O", "O", "O", "O", "O", "O", "O", "O", "O", "O", "O", "O", "O", "O", "O", "O", "O", "O", "O", "O", "O", "O", "O", "O", "O", "O", "O", "O", "O", "O", "O", "O", "O", "O", "O", "O", "O", "Sc", "Sc", "Sc", "Sc", "Sc", "Sc", "Sc", "Sc", "Sc", "Sc", "Sc", "Sc", "Sc", "La", "La", "La", "Bi", "Bi", "Bi", "La", "La", "La", "La", "Bi", "Bi", "Bi"], "cell": [[5.567, 0.0, 0.0], [0.0, 5.567, 0.0], [0.0, 0.0, 49.056934]], "positions": [[1.390436, 1.39305, 49.056106], [1.390436, 1.39305, 8.038297], [1.390436, 1.39305, 16.077423], [4.173936, 1.39045, 8.039955], [4.173936, 1.39045, 16.079081], [1.393064, 4.17655, 49.056106], [1.393064, 4.17655, 8.038297], [1.393064, 4.17655, 16.077423], [4.176564, 4.17395, 8.039955], [4.176564, 4.17395, 16.079081], [0.000882, 0.000105, 2.009781], [0.000882, 0.000105, 10.048907], [0.000882, 0.000105, 18.088033], [2.782618, 2.783605, 2.009781], [2.782618, 2.783605, 10.048907], [2.782618, 2.783605, 18.088033], [1.390436, 1.39305, 4.020391], [1.390436, 1.39305, 12.059517], [1.390436, 1.39305, 20.098643], [4.173936, 1.39045, 4.018734], [4.173936, 1.39045, 12.05786], [4.173936, 1.39045, 20.096986], [1.393064, 4.17655, 4.020391], [1.393064, 4.17655, 12.059517], [1.393064, 4.17655, 20.098643], [4.176564, 4.17395, 4.018734], [4.176564, 4.17395, 12.05786], [4.176564, 4.17395, 20.096986], [5.566118, 5.566895, 6.029344], [5.566118, 5.566895, 14.06847], [2.784382, 2.783395, 6.029344], [2.784382, 2.783395, 14.06847], [2.784382, 2.783395, 22.107596], [0.0, 0.0, 0.0], [0.0, 0.0, 8.039126], [0.0, 0.0, 16.078252], [2.7835, 2.7835, 8.039126], [2.7835, 2.7835, 16.078252], [0.0, 0.0, 4.019563], [0.0, 0.0, 12.058689], [0.0, 0.0, 20.097815], [2.7835, 2.7835, 4.019563], [2.7835, 2.7835, 12.058689], [2.7835, 2.7835, 20.097815], [2.783458, 5.56692, 2.009781], [2.783458, 5.56692, 10.048907], [2.783458, 5.56692, 18.088033], [4.2e-05, 2.78342, 2.009781], [4.2e-05, 2.78342, 10.048907], [4.2e-05, 2.78342, 18.088033], [2.783542, 8e-05, 6.029344], [2.783542, 8e-05, 14.06847], [5.566958, 2.78358, 6.029344], [5.566958, 2.78358, 14.06847], [5.566958, 2.78358, 22.107596], [1.093883, 1.691827, 23.665275], [1.093883, 1.691827, 31.957379], [1.093883, 1.691827, 40.249483], [3.834966, 1.063681, 24.518099], [3.834966, 1.063681, 32.810203], [3.834966, 1.063681, 41.102307], [3.834966, 1.063681, 0.337476], [1.732034, 4.503319, 23.843146], [1.732034, 4.503319, 32.13525], [1.732034, 4.503319, 40.427354], [4.473117, 3.875173, 24.695971], [4.473117, 3.875173, 32.988075], [4.473117, 3.875173, 41.280179], [4.473117, 3.875173, 0.515348], [0.495151, 0.167753, 26.253649], [0.495151, 0.167753, 34.545753], [0.495151, 0.167753, 42.837857], [2.191912, 2.887911, 26.253649], [2.191912, 2.887911, 34.545753], [2.191912, 2.887911, 42.837857], [1.093883, 1.691827, 28.842023], [1.093883, 1.691827, 37.134127], [1.093883, 1.691827, 45.426231], [3.834966, 1.063681, 27.989198], [3.834966, 1.063681, 36.281302], [3.834966, 1.063681, 44.573406], [1.732034, 4.503319, 28.664151], [1.732034, 4.503319, 36.956255], [1.732034, 4.503319, 45.248359], [4.473117, 3.875173, 27.811327], [4.473117, 3.875173, 36.103431], [4.473117, 3.875173, 44.395535], [5.071849, 5.399247, 22.107597], [5.071849, 5.399247, 30.399701], [5.071849, 5.399247, 38.691805], [5.071849, 5.399247, 46.983909], [3.375088, 2.679089, 30.399701], [3.375088, 2.679089, 38.691805], [3.375088, 2.679089, 46.983909], [-0.0, -0.0, 24.180623], [-0.0, -0.0, 32.472727], [-0.0, -0.0, 40.764831], [2.7835, 2.7835, 24.180623], [2.7835, 2.7835, 32.472727], [2.7835, 2.7835, 40.764831], [2.7835, 2.7835, 0.0], [-0.0, -0.0, 28.326675], [-0.0, -0.0, 36.618779], [-0.0, -0.0, 44.910883], [2.7835, 2.7835, 28.326675], [2.7835, 2.7835, 36.618779], [2.7835, 2.7835, 44.910883], [2.839102, 5.356984, 26.253649], [2.839102, 5.356984, 34.545753], [2.839102, 5.356984, 42.837857], [5.510959, 2.600933, 26.253649], [5.510959, 2.600933, 34.545753], [5.510959, 2.600933, 42.837857], [2.727898, 0.210016, 22.107597], [2.727898, 0.210016, 30.399701], [2.727898, 0.210016, 38.691805], [2.727898, 0.210016, 46.983909], [0.056041, 2.966067, 30.399701], [0.056041, 2.966067, 38.691805], [0.056041, 2.966067, 46.983909]]}, "structure_after_relaxing_A": {"symbols": ["O", "O", "O", "O", "O", "O", "O", "O", "O", "O", "O", "O", "O", "O", "O", "O", "O", "O", "O", "O", "O", "O", "O", "O", "O", "O", "O", "O", "O", "O", "O", "O", "O", "Nb", "Nb", "Nb", "Nb", "Nb", "Nb", "Nb", "Nb", "Nb", "Nb", "Nb", "K", "K", "K", "K", "K", "K", "K", "K", "K", "K", "K", "O", "O", "O", "O", "O", "O", "O", "O", "O", "O", "O", "O", "O", "O", "O", "O", "O", "O", "O", "O", "O", "O", "O", "O", "O", "O", "O", "O", "O", "O", "O", "O", "O", "O", "O", "O", "O", "O", "O", "Sc", "Sc", "Sc", "Sc", "Sc", "Sc", "Sc", "Sc", "Sc", "Sc", "Sc", "Sc", "Sc", "La", "La", "La", "Bi", "Bi", "Bi", "La", "La", "La", "La", "Bi", "Bi", "Bi"], "cell": [[5.567, 0.0, 0.0], [0.0, 5.567, 0.0], [0.0, 0.0, 49.056934]], "positions": [[1.172146, 1.513124, 48.603858], [1.390436, 1.39305, 8.038297], [1.355107, 1.406689, 16.051798], [4.173936, 1.39045, 8.039955], [4.141382, 1.38804, 16.096247], [1.572035, 4.42045, 48.657452], [1.393064, 4.17655, 8.038297], [1.354743, 4.16593, 16.057568], [4.176564, 4.17395, 8.039955], [4.135996, 4.191502, 16.097775], [0.106831, 0.022711, 1.95169], [0.000882, 0.000105, 10.048907], [0.049273, 0.007928, 18.083734], [2.706279, 2.778404, 2.071576], [2.782618, 2.783605, 10.048907], [2.69744, 2.779055, 18.082089], [1.367875, 1.384982, 4.05858], [1.390436, 1.39305, 12.059517], [1.352627, 1.416568, 20.25264], [4.167309, 1.374154, 3.998196], [4.173936, 1.39045, 12.05786], [4.056995, 1.280006, 20.015592], [1.356327, 4.163999, 4.049152], [1.393064, 4.17655, 12.059517], [1.499942, 4.289473, 20.252068], [4.157824, 4.195858, 3.991044], [4.176564, 4.17395, 12.05786], [4.268771, 4.07889, 19.97392], [5.552088, 5.564008, 6.026493], [5.566118, 5.566895, 14.06847], [2.790941, 2.784702, 6.053213], [2.784382, 2.783395, 14.06847], [2.987717, 2.741451, 22.022401], [-0.038631, 0.02039, 0.044959], [0.0, 0.0, 8.039126], [0.063578, -0.00101, 16.077523], [2.7835, 2.7835, 8.039126], [2.838087, 2.782446, 16.073609], [0.072853, -0.009284, 4.083195], [0.0, 0.0, 12.058689], [-0.039281, 0.082328, 20.112241], [2.851159, 2.772453, 3.970879], [2.7835, 2.7835, 12.058689], [2.802167, 2.886789, 20.100136], [2.806896, 5.541538, 2.024894], [2.783458, 5.56692, 10.048907], [2.782624, 5.582448, 18.054329], [0.017812, 2.764024, 2.037135], [4.2e-05, 2.78342, 10.048907], [0.008637, 2.790063, 18.059892], [2.800484, -0.003782, 6.039749], [2.783542, 8e-05, 14.06847], [5.578684, 2.779762, 6.041851], [5.566958, 2.78358, 14.06847], [5.592859, 2.87733, 22.189823], [1.263002, 1.527923, 23.886045], [1.093883, 1.691827, 31.957379], [1.093512, 1.690949, 40.239704], [3.898701, 1.034955, 24.370115], [3.834966, 1.063681, 32.810203], [3.828569, 1.065479, 41.088665], [3.977137, 1.097871, -0.049587], [1.793467, 4.487798, 23.900054], [1.732034, 4.503319, 32.13525], [1.725499, 4.502825, 40.418545], [4.48025, 3.86546, 24.732741], [4.473117, 3.875173, 32.988075], [4.463583, 3.882598, 41.283538], [4.503276, 3.924529, -0.006207], [0.493981, 0.096953, 26.289039], [0.495151, 0.167753, 34.545753], [0.481846, 0.164355, 42.804634], [2.224299, 2.899466, 26.280791], [2.191912, 2.887911, 34.545753], [2.190192, 2.888454, 42.807468], [1.108711, 1.686246, 28.848697], [1.093883, 1.691827, 37.134127], [1.088239, 1.68918, 45.362662], [3.839519, 1.053878, 27.987517], [3.834966, 1.063681, 36.281302], [3.817214, 1.047016, 44.588809], [1.744831, 4.497759, 28.679036], [1.732034, 4.503319, 36.956255], [1.752421, 4.535478, 45.156515], [4.496613, 3.859449, 27.825848], [4.473117, 3.875173, 36.103431], [4.498434, 3.849222, 44.435557], [5.270638, 5.518236, 22.033787], [5.074862, 5.397823, 30.406316], [5.071849, 5.399247, 38.691805], [5.16348, 5.348461, 46.926426], [3.384717, 2.676935, 30.407363], [3.375088, 2.679089, 38.691805], [3.265946, 2.741026, 46.915221], [0.071756, -0.031677, 24.246332], [0.0, 0.0, 32.472727], [-0.006409, 0.004796, 40.746986], [2.767598, 2.761569, 24.22649], [2.7835, 2.7835, 32.472727], [2.782376, 2.785429, 40.749253], [2.786048, 2.816464, -0.021671], [0.010197, -0.003635, 28.339692], [0.0, 0.0, 36.618779], [0.019639, 0.026179, 44.846347], [2.802631, 2.785713, 28.341841], [2.7835, 2.7835, 36.618779], [2.731559, 2.77698, 44.868705], [2.85981, 5.376781, 26.236105], [2.839102, 5.356984, 34.545753], [2.832964, 5.360041, 42.820765], [5.54322, 2.624149, 26.257351], [5.510959, 2.600933, 34.545753], [5.508486, 2.614923, 42.836976], [2.742867, 0.204711, 22.279984], [2.733029, 0.2103, 30.404394], [2.727898, 0.210016, 38.691805], [2.709065, 0.204954, 46.902407], [0.066434, 2.96658, 30.397614], [0.056041, 2.966067, 38.691805], [-0.103598, 3.060793, 46.982934]]}}, "run_times": ["r²SCAN relaxation of a strained layer in the DFT code, 4 runs (20 atoms): 15 to 76 s each on 16 vCPUs (AMD EPYC, Intel Xeon).", "r²SCAN bands and permittivity of a strained layer in the DFT code, 2 runs (20 atoms): 80 to 97 s each on 16 vCPUs (AMD EPYC).", "r²SCAN, HSE06, dielectric-dependent hybrid and spin–orbit levels of a strained layer in the DFT code, 2 runs (20 atoms): 114 to 231 s each on 16 vCPUs (AMD EPYC, Intel Xeon).", "r²SCAN relaxation of the superlattice (120 atoms): 478 s on 16 vCPUs (Intel Xeon)."]}